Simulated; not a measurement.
{"formula": "Au3InGa2", "space_group": "P2_1/m", "property": "Bader charges", "method": {"name": "r²SCAN, with Bader's analysis of the density", "program": "our DFT code", "known_error": "In our tests on over 100 crystals, our DFT code's and VASP's mean charges of an element differed by 0.01 e in the median, and by about 0.3 e at most, in perchlorates, where our DFT code's match a calculation with all the electrons."}, "notes": ["Sites are numbered by element in the order of the structure's list, and are given only where an element's atoms differ by 0.05 e or more.", "A Bader charge is not an oxidation state: in a salt it's usually smaller, and in an alloy it also counts how the atoms share the space.", "Our own script averages the atoms' charges, and gives any maximum of the density on a bond between two like atoms of a non-metal or metalloid to those atoms.", "Electrons between the atoms, as in an electride, count as an atom's unless the density has a maximum there.", "The values leave out spin–orbit coupling."], "structure": {"cell": {"a": 6.528, "b": 4.302, "c": 8.491, "beta": 95.46}, "sites": [["Au", "2e", 0.1727, 0.25, 0.1565], ["Au", "2e", 0.2079, 0.25, 0.4899], ["Au", "2e", 0.3026, 0.25, 0.8435], ["In", "2e", 0.5859, 0.25, 0.3465], ["Ga", "2e", 0.6973, 0.25, 0.9798], ["Ga", "2e", 0.924, 0.25, 0.6868]], "relaxed_in": "r²SCAN", "starting_structure": "a calculated one from the Alexandria database"}, "values": {"mean_charges_e": {"Au": -0.67, "In": 0.77, "Ga": 0.62}, "charges_of_unlike_sites_e": {"Au1": -0.58, "Au2": -0.69, "Au3": -0.73}, "mean_basin_volumes_Å3": {"Au": 23.3, "In": 19.3, "Ga": 14.7}}, "ground_state": {"method": "r²SCAN", "program": "our DFT code", "energy_above_hull_meV_per_atom": 58, "magnetic_order": "none"}, "run_times": {"this_property": ["Our DFT code, r²SCAN single point with Bader charges (12 atoms, 360 k-points): 21 s on 16 vCPUs (AMD EPYC)."]}}